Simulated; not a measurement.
{"formula": "CaPt2Zn3", "space_group": "Cmcm", "property": "electric field gradients and quadrupole couplings", "method": {"name": "r²SCAN", "program": "dft", "known_error": "These runs use's own PAW data, which differ from the ground state's."}, "notes": ["The gradients are for atoms at rest. Vzz is the tensor's principal value of largest size. A coupling is the size of eQVzz/h, for the isotope's tabulated quadrupole moment Q (Stone, IAEA, INDC(NDS)-0833, 2021). A site's number counts its element's sites in the structure's order.", "Spin–orbit coupling is left out, which can move the gradients at and beside Pt. In our tests it moved some heavy elements' by next to nothing, and Bi's in Bi₂Se₃ by over half.", "We haven't compared a gradient at Pt with measurement, so the known error doesn't cover it."], "caution": "Some of these results are doubtful; see the notes after them.", "structure": {"cell": {"a": 9.383, "b": 8.276, "c": 5.567}, "sites": [["Ca", "4c", 0, 0.1487, 0.25], ["Pt", "8e", 0.2718, 0, 0], ["Zn", "4c", 0, 0.5361, 0.25], ["Zn", "8g", 0.1844, 0.765, 0.25]], "relaxed_in": "r²SCAN", "starting_structure": "a calculated one from the Alexandria database"}, "values": {"sites": {"Ca": {"Vzz_1e21_V_per_m2": -3.43, "asymmetry": 0.16, "isotope": "43Ca", "quadrupole_coupling_size_MHz": 3.38, "highest_NQR_line_MHz": 0.723}, "Pt": {"Vzz_1e21_V_per_m2": -26.5, "asymmetry": 0.31, "Vzz_axis": "along c (towards a neighbouring Pt)"}, "Zn1": {"Vzz_1e21_V_per_m2": -9.16, "asymmetry": 0.64, "isotope": "67Zn", "quadrupole_coupling_size_MHz": 27.0, "highest_NQR_line_MHz": 7.59}, "Zn2": {"Vzz_1e21_V_per_m2": 8.46, "asymmetry": 0.97, "isotope": "67Zn", "quadrupole_coupling_size_MHz": 25.0, "highest_NQR_line_MHz": 6.64}}}, "ground_state": {"method": "r²SCAN", "program": "dft", "energy_above_hull_meV_per_atom": 57, "magnetic_order": "none"}, "notes_on_the_results": {"notes": ["By Löwdin's projections in the DFT code, Pt's d orbitals hold 9.29 electrons, and dxy + dx²−y² − (dxz + dyz)/2 − dz² is +0.10, with z along the axis of Vzz. These counts move charge from anions to cations, so they compare only between sites with like neighbours, and to about 0.03 electron. A positive imbalance makes Vzz more positive, but uneven p orbitals, which aren't counted, often outweigh it.", "The gradient at Pt is what is left of large parts that cancel.", "At Ca, Zn1 and Zn2, a coarser mesh of k-points may change the gradient by up to a quarter, or by 0.04 × 10²¹ V/m² where it is small.", "Where the asymmetry is near 1, Vzz's sign and axis say little.", "The remaining notes are on the crystal's structure and ground state.", "The crystal lies 57 meV per atom above another structure of this formula, one built by analogy with a form of CaNi₂Zn₃, in space group P6/mmm."]}, "run_times": {"this_property": ["r²SCAN single point with electric field gradients (12 atoms, 900 k-points): 85 s on 4 vCPUs (Intel Xeon).", "r²SCAN single point with electric field gradients on a coarser k-mesh as a check (12 atoms, 420 k-points): 38 s on 4 vCPUs (Intel Xeon).", "r²SCAN single point (12 atoms, 420 k-points): 15 s on 16 vCPUs (Intel Xeon).", "Together these used 12 vCPU-minutes."]}}